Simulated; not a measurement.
{"formula": "C16H8F4I2N2S", "space_group": "C2/c", "property": "orbital make-up of the electronic states", "method": {"name": "r²SCAN+rVV10, with Löwdin's projections of the states", "program": "our DFT code", "known_error": "In our tests on 61 crystals, our DFT code and VASP agreed within 0.05 eV on a centre and 1 point on a share nine times in ten, but another choice of orbitals often changes a share by 10 to 60% of itself, and typically moves a centre by 0.1 eV, or by 0.3 for an early metal's d and 0.7 for a metal's p."}, "notes": ["Our DFT code projects the states on free atoms' orbitals, made orthogonal by Löwdin's method, and our own script averages over energy, so counts and shares are approximate.", "A shell's centre is the mean energy of the middle 80% of its filled states, over all its element's atoms, and its marks are the means around their 10% and 90% points. Its count includes its share of the bonds, so a formally empty shell has one too.", "Energies are from the valence-band top, and states are counted down to −12 eV. A shell may have gaps between its marks, so its centre is a mean and needn't be a level. Weight in a distant band can pull a mark far out, and the centre too.", "The shares of the highest filled and the lowest empty state are means over any states that are degenerate with them. Those within 0.3 eV can differ, since a flatter band nearby can outweigh that state.", "The rest of the states lies in shells that aren't named, such as most elements' outer s, or in no orbital, as between the atoms.", "These states are calculated without spin–orbit coupling, which would split I 5p.", "The remaining notes are on the crystal's structure and ground state.", "In a crystal of molecules, the gap in r²SCAN+rVV10 was typically 35 to 45% narrower than by G₀W₀ in our tests."], "caution": "Some of these results are doubtful; see the notes after them.", "values": {"filled_shells": {"C 2p": {"electrons_per_atom": 2.6, "centre_eV": -5.49, "lower_mark_eV": -10.2, "upper_mark_eV": -1.3}, "H 1s": {"electrons_per_atom": 0.7, "centre_eV": -6.38, "lower_mark_eV": -10.6, "upper_mark_eV": -3.5}, "N 2p": {"electrons_per_atom": 3.6, "centre_eV": -4.19, "lower_mark_eV": -10.0, "upper_mark_eV": -1.2}, "S 3p": {"electrons_per_atom": 3.9, "centre_eV": -3.28, "lower_mark_eV": -7.7, "upper_mark_eV": -0.5}, "I 5p": {"electrons_per_atom": 4.8, "centre_eV": -1.67, "lower_mark_eV": -4.7, "upper_mark_eV": -0.5}, "F 2p": {"electrons_per_atom": 5.2, "centre_eV": -6.46, "lower_mark_eV": -9.6, "upper_mark_eV": -3.7}}, "shares_within_0.3_eV_of_the_valence_band_top_percent": {"I 5p": 52, "C 2p": 31, "S 3p": 11, "F 2p": 3, "N 2p": 2, "the rest": 1}, "shares_within_0.3_eV_of_the_conduction_band_bottom_percent": {"C 2p": 68, "N 2p": 24, "the rest": 7}, "shares_of_the_highest_filled_state_percent": {"I 5p": 52, "C 2p": 28, "S 3p": 14, "F 2p": 4, "N 2p": 2, "the rest": 1}, "shares_of_the_lowest_empty_state_percent": {"C 2p": 68, "N 2p": 23, "H 1s": 1, "the rest": 8}}, "structure": {"cell": {"a": 13.493, "b": 5.783, "c": 21.938, "beta": 98.92}, "sites": [["C", "8f", 0.0155, 0.0958, 0.4451], ["C", "8f", 0.0467, 0.204, 0.019], ["C", "8f", 0.0642, 0.1096, 0.9635], ["C", "8f", 0.0782, 0.2499, 0.7157], ["C", "8f", 0.1115, 0.0353, 0.7398], ["C", "8f", 0.1139, 0.3311, 0.6633], ["C", "8f", 0.1773, 0.0885, 0.2097], ["C", "8f", 0.1806, 0.1948, 0.6372], ["H", "8f", 0.0881, 0.0341, 0.2812], ["H", "8f", 0.0891, 0.495, 0.6427], ["H", "8f", 0.2044, 0.2565, 0.2271], ["H", "8f", 0.2094, 0.2532, 0.5962], ["N", "8f", 0.2117, 0.0123, 0.1594], ["S", "4e", 0, 0.5644, 0.25], ["I", "8f", 0.1603, 0.2688, 0.9094], ["F", "8f", 0.027, 0.1933, 0.3911], ["F", "8f", 0.0891, 0.4054, 0.0388]], "relaxed_in": "r²SCAN+rVV10", "starting_structure": "a measured one from the Crystallography Open Database"}, "ground_state": {"method": "r²SCAN+rVV10", "program": "our DFT code", "energy_above_hull_meV_per_atom": 368, "magnetic_order": "none"}, "notes_on_the_results": {"notes": ["What a shell has below the lowest energy that is counted, as in the 2s bands of N, O and F, is left out, so its count can be short. That limit may run through a band here, so the marks and centres of C 2p and H 1s may depend on it."]}, "run_times": {"this_property": ["Our DFT code, r²SCAN+rVV10 single point with density of states (66 atoms, 75 k-points, 363-point k-mesh for the density of states): 5.0 min on 16 vCPUs (Intel Xeon)."]}}